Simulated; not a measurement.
{"formula": "Nb6PtC4", "space_group": "Cmcm", "property": "Bader charges", "method": {"name": "r²SCAN, with Bader's analysis of the density", "program": "our DFT code", "known_error": "In our tests on over 100 crystals, our DFT code's and VASP's mean charges of an element differed by 0.01 e in the median, and by about 0.3 e at most, in perchlorates, where our DFT code's match a calculation with all the electrons."}, "notes": ["Sites are numbered by element in the order of the structure's list, and are given only where an element's atoms differ by 0.05 e or more.", "A Bader charge is not an oxidation state: in a salt it's usually smaller, and in an alloy it also counts how the atoms share the space.", "Our own script averages the atoms' charges, and gives any maximum of the density on a bond between two like atoms of a non-metal or metalloid to those atoms.", "Electrons between the atoms, as in an electride, count as an atom's unless the density has a maximum there.", "The values leave out spin–orbit coupling."], "structure": {"cell": {"a": 3.205, "b": 10.78, "c": 16.77}, "sites": [["Nb", "4a", 0, 0, 0], ["Nb", "4c", 0, 0.1395, 0.25], ["Nb", "8f", 0, 0.2809, 0.5776], ["Nb", "8f", 0, 0.4615, 0.148], ["Pt", "4c", 0, 0.8347, 0.25], ["C", "8f", 0, 0.0907, 0.1227], ["C", "8f", 0, 0.3612, 0.0397]], "relaxed_in": "r²SCAN", "starting_structure": "a calculated one from the Alexandria database"}, "values": {"mean_charges_e": {"Nb": 1.56, "Pt": -1.85, "C": -1.88}, "charges_of_unlike_sites_e": {"Nb1": 1.7, "Nb2": 1.21, "Nb3": 1.7, "Nb4": 1.52}, "mean_basin_volumes_Å3": {"Nb": 12.4, "Pt": 23.4, "C": 11.8}}, "ground_state": {"method": "r²SCAN", "program": "our DFT code", "energy_above_hull_meV_per_atom": 30, "magnetic_order": "none"}, "run_times": {"this_property": ["Our DFT code, r²SCAN single point with Bader charges (22 atoms, 300 k-points): 23 s on 16 vCPUs (Intel Xeon)."]}}